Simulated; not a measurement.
{"material": "amorphous SiO₂/largely crystalline HfO₂ with an oxide layer of 75% Ho and 25% Nb", "family": "dipole layers between amorphous silica and largely crystalline hafnia", "design": {"dopant": "Nb", "codopant": "Ho", "share": 75}, "added_cations_1e14_per_cm2": {"Ho": 5.44, "Nb": 1.81}, "method": "Learned potentials made this structure. NEP89 quenched the two films, and PET-MAD relaxed them, and then, with every mass set to 25 u, melted the middle of the stack at 5000 K, held it at 3200 K for 4.5 ps, cooled it to 1400 K in 9 ps and then to 100 K, and relaxed it. r²SCAN in our DFT code at 500 eV (PAW, Γ point, dipole correction) then relaxed it for up to 12 steps, towards 0.12 eV/Å. Atoms tagged 0 stayed where the potentials put them, and those tagged 2 moved as one body. The undoped stacks' and crystalline oxides' values were calculated beforehand in our DFT code, with the same PAW files. A threshold shift is the vacuum step of a blank, which is the same stack with a layer of HfO₂, less this stack's. The learned potential is poor for open 4f shells, so it melted Y in place of Ho, and only the DFT relaxation tells the two apart. There Ho is trivalent, with its 4f electrons held in the core, so their levels are left out of the gap.", "check_against_measurements": "This method missed its check: for six elements, differences between mean shifts were 0.32 V off, where 0.25 was allowed and predicting no change gives 0.44. That supports a large change's direction, and not its size. The other quantities are unchecked. No measured shift was compared for Ho. No measured shift was compared for Nb.", "limits": "There is no silicon channel, gate metal or fixed charge, and the layer was put at the interface by hand. The potentials have no explicit long-range electrostatics. PET-MAD's energies favour large dipoles more than r²SCAN's do, so it probably exaggerates differences between layers. The slab's free faces can set its gap. The melt's height is fixed by an assumed volume for each oxide, which the added thickness mostly repeats.", "note": "This is one small glass. Its step scatters from glass to glass by 0.6 to 1.2 V, depending on the layer, so only the mean of many is a prediction. A state's shares are as our DFT code divides it among the atoms, and another division would give other shares.", "caution": "Some of these results are doubtful; see the notes after them.", "zero_of_the_shifts": "The blank only adds HfO₂ to HfO₂, which should shift nothing, yet its vacuum step lies 0.26 ± 0.05 V from that of the stack with no layer, for an unknown cause. So the zero of these shifts is unsure by about that much, and those from the blank were mostly more negative than the measured ones.", "threshold_shift_of_all_cells_V": {"mean": -0.393, "standard_error": 0.077, "cells": 127, "mean_from_the_stack_with_no_layer": -0.137}, "r2SCAN": {"vacuum_step_hafnia_less_silica_eV": -2.075, "slab_gap_eV": 3.014, "highest_filled_state_shares": {"O": 0.94, "Si": 0.01, "Hf": 0.01, "Ho": 0.03, "Nb": 0.0}, "lowest_empty_state_shares": {"O": 0.33, "Si": 0.0, "Hf": 0.05, "Ho": 0.02, "Nb": 0.59}, "threshold_shift_V": 0.614, "largest_force_left_eV_per_angstrom": 0.103, "dopants": {"Ho": {"effective_coordination_number": 5.06, "oxygen_bond_angstrom": 2.238, "share_of_its_oxygens_on_Si": 0.31, "share_of_its_oxygens_on_Hf": 0.65}, "Nb": {"effective_coordination_number": 5.54, "oxygen_bond_angstrom": 1.972, "share_of_its_oxygens_on_Si": 0.08, "share_of_its_oxygens_on_Hf": 0.67}}, "Si_O_Si_bridges": 43, "oxygens_on_one_Si": 10, "O_O_bonds": 0}, "structure_from_the_learned_potentials": {"cell_angstrom": [10.5, 10.5, 29.0], "elements": "O Si O O O O O O O O O O O Si Si Si O O Si Si O O O O Si Si O Si Si O Si O Si O O O O Si O Si Si O O O Si O O O O O Si O O O O O O O Si O Si O Si O O Si Si Si Si O O O Hf O O Hf Hf O O O O O O O O O O O O Hf O O O Hf O Hf O O O O O O Hf O Hf O O Hf Hf Hf O O Hf O O O Hf Hf O O O O Hf O Hf Hf O Hf O Hf O Hf O O Hf Hf O O O Hf O O O Hf O O O Ho O O O Ho Nb O O O Ho Nb Ho O Ho O O Ho O O", "tags": "0110011100010000110011011111000110010011100000101001011000011110001100111112112222211121222111121121222111221121222211221121212211222112221112121111111111111111111111", "positions_angstrom": [[9.02, 7.674, 5.971], [8.147, 7.547, 12.063], [5.199, 9.301, 12.137], [6.569, 7.898, 8.581], [5.704, 0.952, 7.622], [3.56, 8.084, 10.609], [6.98, 6.424, 12.341], [2.805, 1.545, 9.759], [7.184, 9.766, 6.033], [5.627, 4.313, 5.405], [6.888, 3.154, 7.289], [4.226, 1.272, 14.088], [9.786, 10.264, 5.93], [10.114, 6.482, 6.309], [3.222, 9.884, 6.251], [6.782, 3.162, 5.661], [9.444, 7.024, 12.881], [2.673, 9.465, 15.365], [4.653, 4.762, 6.67], [9.652, 3.538, 5.945], [5.629, 5.865, 10.222], [1.38, 6.908, 10.681], [3.261, 10.345, 7.803], [5.753, 2.566, 9.704], [5.882, 5.357, 11.746], [2.168, 7.9, 9.684], [1.698, 9.458, 9.591], [10.14, 5.914, 13.873], [9.175, 4.836, 8.567], [6.327, 1.685, 5.171], [5.993, 0.391, 6.098], [7.052, 9.922, 10.157], [2.798, 0.971, 13.427], [0.166, 2.249, 5.804], [3.303, 5.57, 6.246], [9.753, 2.964, 12.428], [5.41, 5.811, 7.636], [2.508, 6.942, 6.663], [6.498, 1.137, 11.963], [6.767, 2.44, 10.968], [7.774, 8.741, 9.3], [2.224, 7.022, 8.255], [3.272, 8.268, 6.17], [9.987, 6.098, 7.901], [8.67, 9.215, 6.461], [1.891, 0.118, 5.63], [8.441, 7.763, 10.453], [4.352, 3.371, 7.507], [8.258, 2.334, 10.38], [10.084, 5.055, 5.498], [0.534, 0.724, 6.333], [9.722, 4.423, 10.036], [1.067, 7.062, 5.951], [2.4, 2.12, 12.338], [9.197, 4.664, 14.246], [8.748, 9.251, 8.083], [8.274, 3.358, 5.089], [9.363, 3.619, 7.528], [5.638, 2.512, 8.095], [2.357, 4.126, 10.801], [6.591, 9.997, 11.728], [4.466, 5.339, 12.484], [9.689, 2.997, 10.853], [4.597, 10.316, 5.531], [0.81, 0.624, 7.962], [6.348, 6.304, 8.836], [2.033, 2.547, 10.83], [3.647, 8.792, 12.124], [2.168, 0.381, 8.852], [7.698, 5.417, 8.831], [7.685, 9.066, 12.558], [0.511, 2.198, 10.352], [2.516, 5.806, 11.883], [8.727, 9.194, 18.146], [7.263, 8.994, 20.252], [1.988, 0.852, 23.478], [0.294, 7.821, 18.46], [0.119, 3.707, 20.09], [3.737, 7.251, 23.91], [3.737, 10.058, 23.85], [7.236, 10.06, 23.858], [7.239, 2.001, 23.908], [3.738, 4.808, 23.856], [2.183, 9.237, 18.246], [7.16, 3.668, 20.305], [3.679, 6.319, 19.939], [8.978, 4.855, 21.902], [1.8, 1.298, 17.515], [8.987, 7.576, 22.094], [8.987, 0.854, 23.48], [5.486, 10.103, 21.897], [8.607, 4.012, 18.232], [0.286, 6.294, 20.111], [3.723, 7.668, 18.351], [0.14, 9.008, 20.137], [1.988, 6.103, 23.482], [9.242, 6.526, 18.15], [3.769, 6.988, 16.4], [8.977, 10.104, 21.896], [0.336, 0.999, 19.662], [7.236, 4.811, 23.864], [5.487, 4.855, 21.901], [5.489, 0.853, 23.482], [3.763, 3.802, 20.237], [5.406, 5.106, 19.869], [3.791, 9.01, 20.241], [3.738, 1.999, 23.908], [0.238, 3.439, 22.382], [2.139, 0.005, 19.75], [1.998, 5.14, 19.771], [1.985, 4.85, 21.9], [7.117, 1.061, 19.906], [3.74, 8.689, 22.379], [1.988, 2.324, 22.091], [5.488, 7.576, 22.097], [1.985, 10.099, 21.895], [8.812, 5.132, 16.282], [9.082, 5.229, 19.851], [0.236, 10.058, 23.848], [0.239, 7.251, 23.908], [5.606, 9.002, 18.17], [7.358, 6.739, 16.532], [0.238, 8.688, 22.378], [1.949, 3.811, 18.242], [7.238, 3.444, 22.385], [8.992, 10.414, 19.764], [7.239, 7.252, 23.911], [3.738, 3.44, 22.382], [8.839, 1.46, 18.169], [0.244, 2.66, 18.214], [0.24, 2.0, 23.907], [8.986, 6.105, 23.485], [5.49, 2.326, 22.096], [7.302, 6.24, 19.938], [7.264, 7.59, 18.394], [5.489, 6.104, 23.486], [8.988, 2.328, 22.094], [0.237, 4.809, 23.853], [0.507, 8.65, 16.538], [5.495, 10.202, 19.775], [3.89, 0.973, 19.388], [1.988, 7.573, 22.093], [1.192, 5.664, 13.381], [7.237, 8.693, 22.382], [2.764, 10.09, 12.515], [10.212, 3.448, 16.42], [4.412, 3.58, 15.897], [5.46, 5.466, 16.324], [3.12, 7.584, 13.098], [7.761, 1.496, 14.791], [7.14, 4.19, 15.717], [5.878, 2.581, 14.526], [1.337, 10.374, 16.21], [1.513, 1.075, 14.491], [10.037, 0.515, 15.89], [5.458, 6.482, 18.308], [3.778, 2.637, 17.734], [7.211, 2.586, 18.632], [8.005, 0.213, 16.446], [6.242, 1.498, 17.399], [9.855, 2.363, 14.462], [10.362, 6.454, 15.4], [1.888, 6.636, 18.208], [2.059, 7.394, 15.163], [6.474, 3.776, 11.917], [5.671, 3.87, 18.268]]}, "structure_after_r2SCAN": {"cell_angstrom": [10.5, 10.5, 29.0], "elements": "O Si O O O O O O O O O O O Si Si Si O O Si Si O O O O Si Si O Si Si O Si O Si O O O O Si O Si Si O O O Si O O O O O Si O O O O O O O Si O Si O Si O O Si Si Si Si O O O Hf O O Hf Hf O O O O O O O O O O O O Hf O O O Hf O Hf O O O O O O Hf O Hf O O Hf Hf Hf O O Hf O O O Hf Hf O O O O Hf O Hf Hf O Hf O Hf O Hf O O Hf Hf O O O Hf O O O Hf O O O Ho O O O Ho Nb O O O Ho Nb Ho O Ho O O Ho O O", "tags": "0110011100010000110011011111000110010011100000101001011000011110001100111112112222211121222111121121222111221121222211221121212211222112221112121111111111111111111111", "positions_angstrom": [[9.02, 7.674, 5.971], [8.225, 7.626, 11.979], [5.245, 9.353, 12.091], [6.569, 7.898, 8.581], [5.704, 0.952, 7.622], [3.632, 8.17, 10.493], [7.101, 6.467, 12.28], [2.88, 1.563, 9.682], [7.184, 9.766, 6.033], [5.627, 4.313, 5.405], [6.888, 3.154, 7.289], [4.262, 1.404, 13.922], [9.786, 10.264, 5.93], [10.114, 6.482, 6.309], [3.222, 9.884, 6.251], [6.782, 3.162, 5.661], [9.588, 7.163, 12.701], [2.654, 9.614, 15.081], [4.653, 4.762, 6.67], [9.652, 3.538, 5.945], [5.628, 5.88, 10.23], [1.472, 6.94, 10.684], [3.261, 10.345, 7.803], [5.777, 2.597, 9.7], [5.987, 5.399, 11.736], [2.199, 7.934, 9.647], [1.682, 9.479, 9.604], [10.222, 5.989, 13.644], [9.175, 4.836, 8.567], [6.327, 1.685, 5.171], [5.993, 0.391, 6.098], [7.049, 9.963, 10.1], [2.841, 1.095, 13.257], [0.166, 2.249, 5.804], [3.303, 5.57, 6.246], [9.89, 2.935, 12.284], [5.41, 5.811, 7.636], [2.508, 6.942, 6.663], [6.562, 1.185, 11.909], [6.843, 2.471, 10.908], [7.761, 8.766, 9.265], [2.224, 7.022, 8.255], [3.272, 8.268, 6.17], [9.987, 6.098, 7.901], [8.67, 9.215, 6.461], [1.891, 0.118, 5.63], [8.482, 7.813, 10.381], [4.352, 3.371, 7.507], [8.321, 2.356, 10.288], [10.084, 5.055, 5.498], [0.534, 0.724, 6.333], [9.742, 4.489, 10.034], [1.067, 7.062, 5.951], [2.455, 2.259, 12.189], [9.212, 4.785, 13.941], [8.748, 9.251, 8.083], [8.274, 3.358, 5.089], [9.363, 3.619, 7.528], [5.638, 2.512, 8.095], [2.53, 4.218, 10.626], [6.63, 10.048, 11.67], [4.608, 5.379, 12.554], [9.765, 3.016, 10.73], [4.597, 10.316, 5.531], [0.81, 0.624, 7.962], [6.348, 6.304, 8.836], [2.13, 2.653, 10.666], [3.687, 8.89, 12.002], [2.168, 0.381, 8.852], [7.698, 5.417, 8.831], [7.734, 9.126, 12.493], [0.612, 2.327, 10.156], [2.654, 5.835, 11.807], [8.701, 9.471, 17.78], [7.208, 9.293, 19.851], [1.939, 1.182, 23.072], [0.224, 8.088, 18.099], [0.069, 4.004, 19.677], [3.688, 7.581, 23.503], [3.688, 10.388, 23.444], [7.187, 10.39, 23.452], [7.19, 2.331, 23.502], [3.689, 5.138, 23.449], [2.111, 9.544, 17.839], [7.107, 3.971, 19.913], [3.635, 6.63, 19.552], [8.929, 5.185, 21.496], [1.826, 1.549, 17.249], [8.938, 7.906, 21.688], [8.938, 1.184, 23.074], [5.437, 10.433, 21.49], [8.468, 4.328, 17.834], [0.237, 6.586, 19.712], [3.704, 7.963, 17.97], [0.1, 9.304, 19.753], [1.939, 6.433, 23.076], [9.174, 6.809, 17.779], [3.755, 7.217, 16.068], [8.928, 10.434, 21.49], [0.288, 1.285, 19.325], [7.187, 5.141, 23.457], [5.438, 5.185, 21.495], [5.44, 1.183, 23.075], [3.716, 4.113, 19.831], [5.363, 5.416, 19.471], [3.741, 9.328, 19.821], [3.689, 2.329, 23.502], [0.19, 3.769, 21.976], [2.117, 0.322, 19.344], [1.958, 5.452, 19.36], [1.936, 5.18, 21.493], [7.075, 1.364, 19.547], [3.691, 9.019, 21.973], [1.94, 2.654, 21.684], [5.439, 7.906, 21.69], [1.936, 10.429, 21.489], [8.731, 5.36, 15.941], [9.026, 5.514, 19.447], [0.187, 10.388, 23.441], [0.19, 7.581, 23.502], [5.571, 9.303, 17.76], [7.303, 6.968, 16.156], [0.189, 9.018, 21.972], [1.939, 4.111, 17.849], [7.189, 3.774, 21.979], [8.954, 10.714, 19.386], [7.19, 7.582, 23.504], [3.69, 3.77, 21.976], [8.792, 1.769, 17.83], [0.28, 2.89, 17.866], [0.191, 2.33, 23.501], [8.938, 6.435, 23.079], [5.441, 2.656, 21.69], [7.256, 6.541, 19.554], [7.22, 7.866, 18.002], [5.44, 6.434, 23.08], [8.939, 2.658, 21.688], [0.188, 5.139, 23.447], [0.46, 8.826, 16.162], [5.466, 10.515, 19.366], [3.878, 1.291, 19.026], [1.939, 7.903, 21.686], [1.282, 5.678, 13.236], [7.188, 9.023, 21.976], [2.813, 10.21, 12.344], [10.174, 3.69, 16.15], [4.382, 3.814, 15.554], [5.403, 5.702, 15.952], [3.151, 7.68, 12.96], [7.781, 1.772, 14.55], [7.074, 4.425, 15.353], [5.866, 2.811, 14.233], [1.352, 10.54, 15.956], [1.54, 1.238, 14.3], [10.036, 0.728, 15.723], [5.42, 6.781, 17.925], [3.747, 2.928, 17.392], [7.154, 2.878, 18.252], [7.952, 0.47, 16.151], [6.184, 1.754, 17.062], [9.875, 2.51, 14.296], [10.382, 6.555, 15.167], [1.853, 6.942, 17.814], [2.003, 7.554, 14.937], [6.562, 3.805, 11.878], [5.61, 4.173, 17.881]]}, "notes_on_the_results": {"known_limit": "Where our DFT code holds a lanthanide's 4f shell in the core, it uses pslibrary's PAW files with an added f projector. That projector was set by agreement with VASP, so a repeat in VASP isn't wholly independent. "}, "run_times": ["melt and quench of 2 cells with the learned potential PET-MAD, 64 runs (166 atoms): 2,017 to 4,886 s each on 4 vCPUs (AMD EPYC, Intel Xeon).", "r²SCAN relaxation in our DFT code, 128 runs (166 atoms): 128 to 1,450 s each on 16 vCPUs (AMD EPYC, Intel Xeon).", "HSE06 single point in our DFT code, 4 runs (166 atoms): 413 to 630 s each on 16 vCPUs (AMD EPYC)."]}